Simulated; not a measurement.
{"material": "Pm-3m AuZn(100) on P-3m1 Zr₅Te₆(11-20)", "family": "joints between two conductors", "design": {"substrate": "Zr5Te6", "film": "AuZn", "fit": 1}, "method": "One abrupt interface between two stoichiometric slabs in vacuum, at 0 K, with the film strained to the substrate. Indices are on the axes of each space group's standard setting. Each crystal was relaxed beforehand in r²SCAN+rVV10 in VASP. The learned potential PET-MAD ranked its faces and endings, and with D3 chose the arrangement, and but for magnetic metals and some other magnets set the film's thinning and inner displacements and each slab's far face, which DFT holds as they are. r²SCAN+rVV10 in our DFT code (PAW, 480 eV, dipole correction) relaxed up to 6 Å on each side of the interface, and the same atoms of each slab alone, for up to three pairs of endings. The values are those of the pair with the highest work of separation less the cost of its two cuts, which is the potential's less what the bare slabs gain in DFT.", "check_against_measurements": {"summary": "The works were compared with published values for 30 pairs. The 6 pairs of solid elements, whose values rest on estimated surface energies, were 0.27 J/m² off (root mean square), but the 24 of a metal on a carbide, nitride or boride, mostly measured as liquid drops and then raised by 28% (the median by which the solid metals' calculated surface energies exceed their liquids' measured surface tensions), were 1.3 J/m² too high on average, and their differences hardly beat predicting none (1.15 against 1.26 J/m²). The work functions of 41 faces, nearly all of elements, were 0.31 eV off, and 0.11 eV too low on average. Works between other compounds, and the distance, are unchecked. About a fifth of the library was added after this comparison: most of its magnets, ordered alloys and semimetals, every crystal of over 24 atoms, and those with Pr, Nd or a noble gas.", "properties": {"work of separation": {"bar": "missed, with an error in a change of 1.18 J/m², against a bar of 0.45 and 1.44 for predicting no change", "least_change_taken_as_resolved": "1.45 J/m²"}, "contact potential": {"bar": "missed, with an error in a change of 0.41 eV, against a bar of 0.30 and 0.82 for predicting no change", "least_change_taken_as_resolved": "0.45 eV"}}}, "warnings": ["Only those faces of Zr₅Te₆ that have small cells were tried, so it may have one of lower energy.", "Nothing tests how far the two crystals would react in time, or whether this interface could be grown. Other faces, endings or oxygen contents can give very different values."], "substrate": {"formula": "Zr5Te6", "space_group": "P-3m1", "lattice_lengths_A": [11.77, 11.77, 7.124], "face": "(11-20)", "cells_in_the_ending": 1, "outer_planes_before_relaxing": "Zr₃Te₄, Zr₂Te₂ at 0.4 Å, Zr at 0.8 Å, Zr₃ at 2.1 Å", "on_the_relaxed_bare_face": "each element's outermost atom lies at a depth of 0.0 Å for Te and 0.6 Å for Zr", "bare_work_function_eV": 3.7}, "film": {"formula": "AuZn", "space_group": "Pm-3m", "lattice_lengths_A": [3.14, 3.14, 3.14], "face": "(100)", "cells_in_the_ending": 1, "outer_planes_before_relaxing": "Au, Zn at 1.6 Å", "on_the_relaxed_bare_face": "each element's outermost atom lies at a depth of 0.0 Å for Au and 1.1 Å for Zn", "note": "The lattice lengths are the unstrained crystal's, and the bare levels the strained film's.", "bare_work_function_eV": 4.95}, "fit": "15 cells of AuZn(100) on 1 of Zr₅Te₆(11-20), with [012] along [0001], in 145.2 Å² and 186 atoms; the film is strained by +1.5% and −3.2% in the plane and +2.0% along its normal", "values": {"work_of_separation_J_per_m2": 1.96, "shortest_distance_across_A": 2.7, "contact_potential_eV": 1.26}, "standard_errors": {"work_of_separation_J_per_m2": 0.11, "contact_potential_eV": 0.25, "shortest_distance_across_A": 0.03}, "definitions": {"work_of_separation_J_per_m2": "The energy to part the interface into two relaxed slabs, with the film still strained.", "shortest_distance_across_A": "The shortest distance between an atom of the substrate and one of the film.", "contact_potential_eV": "The film's work function less the substrate's, on the bare faces that join.", "standard_errors": "Rough allowances for tied endings, a field in a slab, charge in r²SCAN's bands or a semimetal's gap on the k-mesh. They aren't statistical, and leave out the method's own error."}, "search": ["the learned potential PET-MAD, with D3's dispersion, relaxed 64 placings of 4 pairs of endings, and has a work of separation of 1.90 J/m² for this one", "Zr₅Te₆ ends, before relaxing and in one cell of its face, in Zr₃Te₄, Zr₂Te₂ at 0.4 Å, Zr at 0.8 Å, Zr₃ at 2.1 Å", "AuZn ends, before relaxing and in one cell of its face, in Au, Zn at 1.6 Å"], "other_endings": ["in the same DFT with AuZn ending in Zn, Au at 1.6 Å, which ranks 0.08 J/m² behind: contact potential +0.75 eV and work of separation 1.73 J/m², with a bare work function of 4.45 eV for AuZn and Zn–Te nearest across (its joined cell's furthest atom, of Au, moved 1.03 Å; less sure, for a rearranged bare slab)", "in the same DFT with Zr₅Te₆ ending in Zr₃Te₆, Zr₃Te₄ at 1.8 Å, Zr₂Te₂ at 2.0 Å, Zr at 2.4 Å and AuZn ending in Zn, Au at 1.6 Å, which ranks 0.76 J/m² behind: contact potential +0.03 eV and work of separation 1.07 J/m², with a bare work function of 4.42 eV for Zr₅Te₆, a bare work function of 4.45 eV for AuZn and Zn–Te nearest across (its joined cell's furthest atom, of Au, moved 1.23 Å; less sure, for a rearranged joined cell and a rearranged bare slab)", "another pair of endings ties with the first, in this ranking or in the potential's alone, so its values could have come first"], "bonding": "shortest distance across 2.70 Å (Au–Zr, the film's atom first); contacts within 1.17 times their covalent radii and 0.7 Å of both atoms' shortest: Au–Zr 13.8 per nm² at 2.70–3.35 Å, Au–Te 8.3 per nm² at 2.76–3.17 Å", "structure": {"cell_A": [[7.124, 0.0, 0.0], [0.0, 20.387, 0.0], [0.0, 0.0, 38.4]], "symbols": "Zr Zr Zr Te Te Te Te Te Te Zr Zr Zr Te Te Te Te Te Te Zr Zr Zr Zr Zr Zr Te Te Te Te Te Te Zr Zr Zr Zr Zr Zr Te Te Te Te Te Te Zr Zr Zr Te Te Te Te Te Te Zr Zr Zr Zr Zr Zr Te Te Te Te Te Te Zr Zr Zr Zn Au Zn Au Zn Au Zn Au Zn Au Zn Au Zn Au Zn Au Zn Au Zn Au Zn Au Zn Au Zn Au Zn Au Zn Au Zn Au Zn Au Zn Au Zn Au Zn Au Zn Au Zn Au Zn Au Zn Au Zn Au Zn Au Zn Au Zn Au Zn Au Zn Au Zn Au Zn Au Zn Au Zn Au Zn Au Zn Au Zn Au Zn Au Zn Au Zn Au Zn Au Zn Au Zn Au Zn Au Zn Au Zn Au Zn Au Zn Au Zn Au Zn Au Zn Au Zn Au Zn Au Zn Au Zn Au Zn Au Zn Au Zn Au Zn Au Zn Au", "substrate_atoms": 66, "positions_from_the_learned_potential_A": [[0.0, 20.39, 8.24], [3.7, 6.74, 8.24], [3.43, 13.66, 8.24], [5.43, 2.26, 7.55], [1.71, 18.13, 7.55], [1.96, 4.54, 7.59], [5.17, 15.84, 7.59], [5.43, 8.99, 7.61], [1.71, 11.4, 7.61], [3.56, 10.17, 9.41], [7.03, 17.3, 9.53], [0.11, 3.09, 9.54], [4.96, 19.29, 9.64], [2.18, 1.1, 9.63], [5.82, 5.69, 9.67], [1.31, 14.7, 9.67], [5.46, 12.48, 9.66], [1.66, 7.9, 9.66], [3.47, 16.67, 9.76], [3.66, 3.72, 9.76], [0.0, 10.19, 9.91], [0.01, 0.01, 11.28], [3.49, 13.81, 11.43], [3.64, 6.59, 11.42], [1.74, 18.09, 11.7], [5.4, 2.31, 11.71], [1.62, 4.53, 11.72], [5.51, 15.87, 11.72], [1.99, 11.25, 11.72], [5.14, 9.14, 11.73], [7.11, 13.26, 11.93], [0.01, 7.13, 11.93], [3.57, 0.01, 12.05], [0.01, 10.2, 13.66], [3.62, 17.05, 13.68], [3.49, 3.3, 13.64], [5.02, 12.35, 13.62], [2.11, 8.04, 13.62], [1.7, 14.86, 13.58], [5.41, 5.53, 13.59], [5.67, 19.18, 13.64], [1.43, 1.21, 13.63], [3.54, 0.01, 15.17], [0.02, 7.09, 15.31], [7.11, 13.28, 15.32], [5.12, 9.1, 15.64], [2.03, 11.3, 15.64], [5.56, 15.96, 15.63], [1.61, 4.45, 15.61], [5.31, 2.3, 15.7], [1.79, 18.08, 15.7], [3.62, 6.48, 15.64], [3.52, 13.96, 15.61], [7.12, 20.38, 16.07], [0.01, 10.21, 17.38], [3.56, 3.72, 17.76], [3.58, 16.66, 17.72], [1.8, 7.84, 17.53], [5.3, 12.54, 17.52], [1.45, 14.68, 17.52], [5.67, 5.73, 17.53], [2.15, 1.17, 17.49], [4.93, 19.24, 17.48], [0.03, 3.11, 17.72], [7.11, 17.36, 17.79], [3.57, 10.18, 18.01], [6.45, 4.72, 30.85], [4.32, 5.4, 29.42], [6.46, 4.72, 27.8], [4.32, 5.4, 26.23], [6.48, 4.67, 24.66], [4.48, 5.47, 23.09], [6.5, 4.75, 21.36], [4.14, 5.39, 20.08], [0.76, 2.01, 30.85], [5.74, 2.69, 29.42], [0.76, 2.01, 27.8], [5.74, 2.69, 26.23], [0.74, 2.02, 24.66], [5.79, 2.64, 22.97], [0.63, 1.88, 21.11], [5.53, 2.77, 19.88], [3.6, 3.36, 30.85], [1.47, 4.05, 29.42], [3.61, 3.36, 27.8], [1.47, 4.05, 26.23], [3.6, 3.38, 24.58], [1.35, 3.96, 22.95], [3.57, 3.41, 21.68], [1.56, 4.1, 19.84], [6.45, 18.32, 30.85], [4.32, 19.0, 29.42], [6.46, 18.31, 27.8], [4.32, 19.0, 26.23], [6.45, 18.31, 24.66], [4.45, 19.09, 23.02], [6.57, 18.3, 21.21], [4.21, 18.92, 20.13], [2.18, 19.67, 30.85], [0.04, 20.36, 29.42], [2.18, 19.67, 27.8], [0.04, 20.36, 26.23], [2.24, 19.62, 24.62], [0.06, 20.35, 23.13], [2.03, 19.74, 21.42], [0.23, 20.07, 19.38], [5.03, 0.65, 30.85], [2.89, 1.33, 29.42], [5.03, 0.65, 27.8], [2.89, 1.33, 26.23], [5.0, 0.7, 24.63], [2.8, 1.29, 23.09], [5.38, 0.56, 21.25], [3.08, 1.39, 20.15], [0.76, 15.6, 30.85], [5.74, 16.28, 29.42], [0.76, 15.6, 27.8], [5.74, 16.28, 26.23], [0.73, 15.64, 24.68], [5.83, 16.32, 23.0], [0.65, 15.62, 21.32], [5.56, 16.17, 19.78], [3.6, 16.96, 30.85], [1.47, 17.64, 29.42], [3.61, 16.96, 27.8], [1.47, 17.64, 26.23], [3.61, 16.98, 24.57], [1.42, 17.65, 22.99], [3.64, 16.92, 21.69], [1.73, 17.59, 19.89], [6.45, 11.52, 30.85], [4.32, 12.2, 29.42], [6.46, 11.52, 27.8], [4.32, 12.2, 26.23], [6.46, 11.48, 24.67], [4.37, 12.23, 23.13], [6.36, 11.52, 21.37], [3.98, 12.21, 20.08], [2.18, 12.88, 30.85], [0.04, 13.56, 29.42], [2.18, 12.88, 27.8], [0.04, 13.56, 26.23], [2.18, 12.82, 24.65], [7.11, 13.57, 23.18], [1.93, 12.93, 21.45], [7.01, 13.56, 19.89], [5.03, 14.24, 30.85], [2.89, 14.92, 29.42], [5.03, 14.24, 27.8], [2.89, 14.92, 26.23], [4.97, 14.33, 24.63], [2.72, 14.86, 23.09], [5.04, 14.23, 21.54], [2.98, 14.96, 20.07], [0.76, 8.8, 30.85], [5.74, 9.48, 29.42], [0.76, 8.8, 27.8], [5.74, 9.48, 26.23], [0.74, 8.85, 24.67], [5.77, 9.49, 22.99], [0.79, 8.82, 21.38], [5.77, 9.46, 19.75], [3.6, 10.16, 30.85], [1.47, 10.84, 29.42], [3.61, 10.16, 27.8], [1.47, 10.84, 26.23], [3.59, 10.17, 24.62], [1.4, 10.85, 22.98], [3.59, 10.18, 21.58], [1.37, 10.89, 19.76], [2.18, 6.08, 30.85], [0.04, 6.76, 29.42], [2.18, 6.08, 27.8], [0.04, 6.76, 26.23], [2.23, 5.98, 24.61], [0.07, 6.77, 23.19], [2.12, 6.1, 21.55], [0.15, 6.79, 19.9], [5.03, 7.44, 30.85], [2.89, 8.12, 29.42], [5.03, 7.44, 27.8], [2.89, 8.12, 26.23], [5.02, 7.51, 24.65], [2.82, 8.1, 23.13], [5.23, 7.42, 21.45], [3.16, 8.14, 20.09]], "relaxed_positions_A": [[0.0, 20.39, 8.24], [3.7, 6.74, 8.24], [3.43, 13.66, 8.24], [5.43, 2.26, 7.55], [1.71, 18.13, 7.55], [1.96, 4.54, 7.59], [5.17, 15.84, 7.59], [5.43, 8.99, 7.61], [1.71, 11.4, 7.61], [3.56, 10.17, 9.41], [7.03, 17.3, 9.53], [0.11, 3.09, 9.54], [4.96, 19.29, 9.64], [2.18, 1.1, 9.63], [5.82, 5.69, 9.67], [1.31, 14.7, 9.67], [5.46, 12.48, 9.66], [1.66, 7.9, 9.66], [3.47, 16.67, 9.76], [3.66, 3.72, 9.76], [0.0, 10.19, 9.91], [0.01, 0.01, 11.28], [3.49, 13.81, 11.43], [3.64, 6.59, 11.42], [1.74, 18.09, 11.7], [5.4, 2.31, 11.71], [1.62, 4.53, 11.72], [5.51, 15.87, 11.72], [1.99, 11.25, 11.72], [5.14, 9.14, 11.73], [7.11, 13.26, 11.93], [0.01, 7.13, 11.93], [3.57, 0.01, 12.05], [0.0, 10.2, 13.65], [3.6, 17.01, 13.65], [3.52, 3.35, 13.64], [5.03, 12.36, 13.63], [2.09, 8.04, 13.63], [1.7, 14.82, 13.6], [5.41, 5.57, 13.61], [5.65, 19.19, 13.66], [1.45, 1.21, 13.66], [3.55, 0.03, 15.22], [-0.0, 7.13, 15.35], [7.13, 13.25, 15.35], [5.12, 9.14, 15.63], [2.02, 11.26, 15.63], [5.52, 15.92, 15.66], [1.64, 4.48, 15.66], [5.34, 2.29, 15.71], [1.8, 18.1, 15.7], [3.63, 6.52, 15.67], [3.5, 13.91, 15.66], [7.12, 20.38, 16.06], [0.0, 10.21, 17.38], [3.6, 3.63, 17.76], [3.55, 16.72, 17.73], [1.8, 7.87, 17.55], [5.31, 12.52, 17.54], [1.47, 14.69, 17.55], [5.64, 5.73, 17.56], [2.1, 1.16, 17.52], [4.97, 19.25, 17.48], [0.01, 3.16, 17.8], [7.12, 17.33, 17.83], [3.58, 10.18, 18.02], [6.44, 4.73, 30.84], [4.3, 5.41, 29.41], [6.45, 4.73, 27.78], [4.31, 5.41, 26.21], [6.47, 4.66, 24.65], [4.47, 5.44, 23.08], [6.54, 4.7, 21.36], [4.21, 5.37, 20.07], [0.74, 2.01, 30.84], [5.73, 2.69, 29.41], [0.75, 2.01, 27.78], [5.73, 2.69, 26.21], [0.72, 2.02, 24.67], [5.8, 2.6, 22.95], [0.65, 1.93, 21.07], [5.49, 2.74, 19.9], [3.59, 3.37, 30.84], [1.45, 4.05, 29.41], [3.6, 3.37, 27.78], [1.46, 4.05, 26.21], [3.62, 3.37, 24.58], [1.37, 3.96, 23.01], [3.57, 3.4, 21.68], [1.63, 4.14, 19.82], [6.44, 18.32, 30.84], [4.3, 19.0, 29.41], [6.45, 18.32, 27.78], [4.31, 19.0, 26.21], [6.44, 18.32, 24.67], [4.43, 19.11, 22.99], [6.58, 18.3, 21.16], [4.2, 18.89, 20.1], [2.17, 19.68, 30.84], [0.03, 20.36, 29.41], [2.17, 19.68, 27.78], [0.03, 20.36, 26.21], [2.23, 19.63, 24.63], [0.05, 20.36, 23.1], [2.01, 19.74, 21.42], [0.29, 20.09, 19.3], [5.02, 0.65, 30.84], [2.88, 1.33, 29.41], [5.02, 0.65, 27.78], [2.88, 1.33, 26.21], [4.99, 0.69, 24.64], [2.79, 1.3, 23.09], [5.46, 0.5, 21.16], [3.09, 1.35, 20.16], [0.74, 15.6, 30.84], [5.73, 16.28, 29.41], [0.75, 15.6, 27.78], [5.73, 16.28, 26.21], [0.71, 15.64, 24.68], [5.81, 16.35, 23.03], [0.62, 15.62, 21.35], [5.53, 16.17, 19.78], [3.59, 16.96, 30.84], [1.45, 17.64, 29.41], [3.6, 16.96, 27.78], [1.46, 17.64, 26.21], [3.59, 16.99, 24.57], [1.38, 17.67, 23.0], [3.63, 16.92, 21.71], [1.74, 17.59, 19.91], [6.44, 11.52, 30.84], [4.3, 12.2, 29.41], [6.45, 11.52, 27.78], [4.31, 12.2, 26.21], [6.44, 11.49, 24.66], [4.34, 12.2, 23.08], [6.37, 11.47, 21.35], [4.01, 12.26, 20.08], [2.17, 12.88, 30.84], [0.03, 13.56, 29.41], [2.17, 12.88, 27.78], [0.03, 13.56, 26.21], [2.18, 12.83, 24.65], [7.09, 13.57, 23.14], [1.92, 12.93, 21.45], [6.95, 13.57, 19.9], [5.02, 14.24, 30.84], [2.88, 14.92, 29.41], [5.02, 14.24, 27.78], [2.88, 14.92, 26.21], [4.95, 14.3, 24.62], [2.71, 14.89, 23.1], [4.99, 14.27, 21.58], [2.94, 14.97, 20.06], [0.74, 8.8, 30.84], [5.73, 9.49, 29.41], [0.75, 8.8, 27.78], [5.73, 9.49, 26.21], [0.74, 8.84, 24.65], [5.76, 9.47, 23.0], [0.78, 8.87, 21.35], [5.75, 9.4, 19.73], [3.59, 10.16, 30.84], [1.45, 10.84, 29.41], [3.6, 10.16, 27.78], [1.46, 10.84, 26.21], [3.59, 10.17, 24.62], [1.41, 10.86, 23.0], [3.58, 10.18, 21.5], [1.41, 10.95, 19.75], [2.17, 6.09, 30.84], [0.03, 6.77, 29.41], [2.17, 6.09, 27.78], [0.03, 6.77, 26.21], [2.23, 6.02, 24.61], [0.08, 6.75, 23.14], [2.18, 6.07, 21.6], [0.24, 6.76, 19.91], [5.02, 7.45, 30.84], [2.88, 8.13, 29.41], [5.02, 7.45, 27.78], [2.88, 8.13, 26.21], [5.0, 7.49, 24.65], [2.84, 8.14, 23.09], [5.26, 7.41, 21.44], [3.15, 8.1, 20.09]], "largest_force_eV_per_A": 0.03}, "run_times": ["structure search with the learned potential PET-MAD and D3 (186 atoms): 739 s on 16 vCPUs (AMD EPYC).", "r²SCAN+rVV10 relaxation of a slab in our DFT code, 7 runs (66 to 186 atoms): 63 to 962 s each on 16 vCPUs (AMD EPYC, Intel Xeon).", "r²SCAN+rVV10 single point of a slab in our DFT code, 3 runs (186 atoms): 274 to 460 s each on 60 vCPUs (AMD EPYC, Intel Xeon).", "r²SCAN+rVV10 single point of a slab in our DFT code, 4 runs (66 to 120 atoms): 80 to 378 s each on 16 vCPUs (AMD EPYC)."]}